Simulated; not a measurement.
{"formula": "Cd2TeSe", "space_group": "P-4m2", "property": "point defect", "of": {"defect": "Se on Cd's site"}, "method": {"name": "HSE06 supercell at one k-point, with the atoms held where r²SCAN+rVV10 left them after a search in PBEsol, and corrected for its size", "program": "VASP 6.6.1, with our DFT code for the band gap and the permittivities, and pydefect 0.10.1 for the correction", "known_error": "This sort of defect wasn't checked systematically, but donors' levels deeper than 0.1 eV were 0.3 eV from measured ones on average, and anion vacancies' 0.5 eV."}, "notes": ["Charges from +4 to 0 were calculated, in a supercell of 48 atoms whose images lie 11.8 Å apart. There, at one mean-value k-point, away from Γ, VASP relaxed 19 defect structures with PBEsol, and then, with r²SCAN+rVV10, the best at each charge that the defect held. A relaxation stops, often at its first step in the second functional, once it is predicted to gain under 4 meV more in the first or 8 meV in the second, and that gain is counted. One that runs out of steps may have up to 50 meV left. The size correction (after Kumagai and Oba) uses a static permittivity of 10.3 to 10.4 by axis.", "Only the nearest neighbours are listed, so longer bonds may be left out.", "The remaining notes are on the crystal's structure and ground state.", "Without spin–orbit coupling, a narrow gap in r²SCAN+rVV10 of a compound of Sb, Te, Hg or Tl can be too wide as well as too narrow.", "With spin–orbit coupling a gap in r²SCAN+rVV10 is usually too narrow, so it needn't be nearer the real one than the gap without."], "caution": "Some of these results are doubtful; see the notes after them.", "values": {"host_band_gap_eV": 1.35, "stable_charges": [1, 0], "further_charges_may_be_stable": true, "transition_levels": [{"charges": "+1/0", "above_valence_band_eV": 0.17, "below_conduction_band_eV": 1.19}]}, "structure": {"cell": {"a": 4.47, "c": 6.284}, "sites": [["Cd", "2g", 0, 0.5, 0.2679], ["Te", "1a", 0, 0, 0], ["Se", "1c", 0.5, 0.5, 0.5]], "relaxed_in": "r²SCAN+rVV10", "starting_structure": "a calculated one from the Materials Project"}, "ground_state": {"method": "r²SCAN+rVV10", "program": "our DFT code", "energy_above_hull_meV_per_atom": 15, "magnetic_order": "none"}, "notes_on_the_results": {"notes": ["VASP then ran HSE06 on three of the defect's structures and on the perfect cell, with the atoms held. Those are the states that were stable in r²SCAN or might become so, and the hybrid hasn't tested any other charge. The valence-band top is the perfect cell's highest level, moved by r²SCAN's step from its k-point to the true top, and the gap of 1.4 eV is HSE06's by our DFT code. These values leave out spin–orbit coupling, which narrows the ground state's gap by 0.22 eV.", "As the Fermi level rises through the gap, the defect's charge goes from +1 to 0. (+1/0) lies 0.17 eV above the valence-band top and 1.19 eV below the conduction-band bottom. No negative state was found to be stable in the gap.", "Counting from the valence-band top, the study from r²SCAN+rVV10's energies, in the same gap, has (+1/0) at 0.17 eV.", "At a charge of +1, with one unpaired electron and 61% of the atoms' spin on two Se, it has 1 Se at 2.62 Å and 2 Te at 2.71 Å, where Cd had 2 Se at 2.67 Å and 2 Te at 2.80 Å (of which 1 Se is now 3.24 Å away), and lies 0.6 Å off the site. At a charge of 0, it has 1 Se at 2.63 Å and 2 Te at 2.72 Å, where Cd had 2 Se at 2.67 Å and 2 Te at 2.80 Å (of which 1 Se is now 3.61 Å away), and lies 1.0 Å off the site.", "No run was made at a negative charge, since the search stops where PBEsol shows no level of the defect's own for more electrons, so such a state isn't ruled out."]}, "run_times": {"this_property": ["Our DFT code, r²SCAN single point, 2 runs (4 atoms): 7 s (72 k-points) and 9 s (294 k-points) on 4 vCPUs (AMD EPYC).", "Our DFT code, r²SCAN single point with band energies, 3 runs (4 atoms, 245 k-points): from 7 s (bands at 3 k-points) to 16 s (bands at 100 k-points) on 4 vCPUs (AMD EPYC), summing to 33 s.", "Our DFT code, HSE06 single point (4 atoms, 108 k-points): 19 s on 16 vCPUs (AMD EPYC).", "Our DFT code, r²SCAN DFPT Γ-point phonons, permittivity and Born charges with their ground state (4 atoms, 245 k-points, 1,296-point k-mesh for the density and further k-points of its own for the field's response): 25 s on 16 vCPUs (AMD EPYC).", "pydefect, finite-size charge corrections, 18 runs: 2 to 3 s each on 4 vCPUs (AMD EPYC), summing to 39 s.", "Its runs, timed or not, include those on the perfect crystal, and the semilocal search for the defect's structures."]}}